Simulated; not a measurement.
{"material": "amorphous SiO₂/largely crystalline HfO₂ with an oxide layer of 75% Mo and 25% In", "family": "dipole layers between amorphous silica and largely crystalline hafnia", "design": {"dopant": "Mo", "codopant": "In", "share": 25}, "added_cations_1e14_per_cm2": {"In": 1.81, "Mo": 5.44}, "method": "Learned potentials made this structure. NEP89 quenched the two films, and PET-MAD relaxed them, and then, with every mass set to 25 u, melted the middle of the stack at 5000 K, held it at 3200 K for 4.5 ps, cooled it to 1400 K in 9 ps and then to 100 K, and relaxed it. r²SCAN at 500 eV (PAW, Γ point, dipole correction) then relaxed it for up to 12 steps, towards 0.12 eV/Å. Atoms tagged 0 stayed where the potentials put them, and those tagged 2 moved as one body. The undoped stacks' and crystalline oxides' values were calculated beforehand in the DFT code, with the same PAW files. A threshold shift is the vacuum step of a blank, which is the same stack with a layer of HfO₂, less this stack's.", "check_against_measurements": "This method missed its check: for six elements, differences between mean shifts were 0.32 V off, where 0.25 was allowed and predicting no change gives 0.44. That supports a large change's direction, and not its size. The other quantities are unchecked. No measured shift was compared for In. No measured shift was compared for Mo.", "limits": "There is no silicon channel, gate metal or fixed charge, and the layer was put at the interface by hand. The potentials have no explicit long-range electrostatics. PET-MAD's energies favour large dipoles more than r²SCAN's do, so it probably exaggerates differences between layers. The slab's free faces can set its gap. The melt's height is fixed by an assumed volume for each oxide, which the added thickness mostly repeats.", "note": "This is one small glass. Its step scatters from glass to glass by 0.6 to 1.2 V, depending on the layer, so only the mean of many is a prediction. A state's shares are as the DFT code divides it among the atoms, and another division would give other shares.", "zero_of_the_shifts": "The blank only adds HfO₂ to HfO₂, which should shift nothing, yet its vacuum step lies 0.26 ± 0.05 V from that of the stack with no layer, for an unknown cause. So the zero of these shifts is unsure by about that much, and those from the blank were mostly more negative than the measured ones.", "threshold_shift_of_all_cells_V": {"mean": -0.289, "standard_error": 0.073, "cells": 125, "mean_from_the_stack_with_no_layer": -0.028}, "r2SCAN": {"vacuum_step_hafnia_less_silica_eV": -2.252, "slab_gap_eV": 1.13, "highest_filled_state_shares": {"O": 0.93, "Si": 0.04, "Hf": 0.0, "Mo": 0.0, "In": 0.03}, "lowest_empty_state_shares": {"O": 0.35, "Si": 0.0, "Hf": 0.02, "Mo": 0.62, "In": 0.0}, "threshold_shift_V": 1.081, "largest_force_left_eV_per_angstrom": 0.776, "dopants": {"In": {"effective_coordination_number": 4.17, "oxygen_bond_angstrom": 2.099, "share_of_its_oxygens_on_Si": 0.56, "share_of_its_oxygens_on_Hf": 0.33}, "Mo": {"effective_coordination_number": 3.75, "oxygen_bond_angstrom": 1.78, "share_of_its_oxygens_on_Si": 0.0, "share_of_its_oxygens_on_Hf": 0.45}}, "Si_O_Si_bridges": 46, "oxygens_on_one_Si": 4, "O_O_bonds": 0}, "structure_from_the_learned_potentials": {"cell_angstrom": [10.5, 10.5, 30.0], "elements": "O O O O O Si Si O O O O O O O Si O O Si O O O Si Si Si Si O O Si O O O Si O Si O O O O O O O Si O O O Si O Si O O Si Si O O Si O Si O O Si Si O O O Si O Si O O Si O Si Hf Hf Hf Hf Hf O O O O Hf O O Hf O Hf Hf Hf O O O O Hf O Hf O O O O O O O O O O O O O O O Hf Hf O Hf O Hf O O O Hf O Hf O O O O Hf O Hf O Hf Hf Hf O O O O O O O O O Hf O O O Mo Mo O Mo Mo O In O O O In O O O O O Mo O Mo O O O O O O O", "tags": "11101111001111100001111010001011000001101101100001000001001011000110000121212121212221212211122211122221221121121221221211112211111121221221221111111111111111111111111111111", "positions_angstrom": [[3.147, 8.667, 12.694], [2.239, 7.735, 10.328], [2.26, 4.625, 9.845], [6.349, 4.383, 5.602], [6.691, 9.041, 8.961], [3.175, 7.426, 11.63], [2.012, 4.567, 11.45], [4.746, 7.395, 11.111], [3.03, 7.819, 5.954], [0.044, 4.913, 8.332], [0.141, 0.189, 9.888], [8.204, 3.632, 11.898], [9.225, 9.744, 11.931], [6.232, 5.248, 11.444], [2.736, 10.253, 12.975], [4.617, 9.996, 6.122], [5.6, 1.878, 5.608], [1.66, 4.864, 8.388], [2.139, 3.711, 7.356], [2.606, 5.955, 12.109], [7.378, 7.713, 11.371], [6.689, 3.703, 11.328], [2.467, 8.969, 9.295], [7.954, 4.515, 5.866], [6.231, 6.721, 10.804], [3.749, 8.804, 8.303], [10.024, 2.492, 7.288], [2.183, 3.877, 5.735], [6.608, 3.134, 9.764], [4.959, 3.397, 7.681], [3.129, 10.153, 10.165], [9.673, 3.235, 11.317], [3.728, 3.622, 5.305], [8.817, 10.15, 6.002], [9.662, 0.844, 5.27], [1.021, 2.878, 5.14], [1.15, 9.013, 8.301], [5.561, 2.852, 12.142], [6.424, 6.483, 9.198], [2.187, 6.271, 7.793], [0.408, 4.278, 11.671], [4.125, 2.266, 11.655], [5.723, 0.973, 8.081], [9.142, 8.668, 9.674], [6.925, 10.327, 11.064], [6.803, 7.678, 8.153], [1.872, 5.429, 5.327], [10.202, 9.527, 8.784], [5.679, 7.827, 6.984], [3.842, 0.836, 12.355], [5.149, 3.364, 6.054], [10.038, 2.383, 5.66], [9.385, 9.998, 7.503], [8.171, 4.303, 7.481], [5.798, 0.552, 6.498], [4.325, 2.027, 10.013], [9.48, 3.697, 8.23], [8.848, 3.365, 5.12], [10.079, 1.801, 11.888], [4.233, 8.568, 6.789], [8.065, 9.145, 10.896], [9.392, 3.136, 9.719], [7.244, 10.468, 6.119], [8.555, 5.945, 5.349], [9.135, 7.288, 6.069], [2.908, 3.3, 11.954], [5.437, 2.437, 8.889], [8.223, 7.359, 7.428], [0.26, 7.228, 6.246], [1.817, 6.752, 6.282], [8.934, 8.699, 5.267], [10.417, 0.26, 11.519], [0.877, 1.299, 24.444], [5.124, 4.817, 20.78], [3.471, 3.049, 23.359], [10.367, 8.255, 20.747], [8.72, 6.549, 23.336], [3.746, 3.041, 21.151], [2.355, 4.797, 23.064], [6.292, 6.49, 20.843], [7.6, 4.8, 23.051], [2.712, 3.115, 19.304], [4.842, 3.053, 24.832], [7.284, 10.043, 24.869], [6.136, 1.297, 24.455], [9.011, 3.018, 21.195], [3.472, 6.55, 23.356], [7.636, 3.097, 19.468], [8.718, 10.048, 23.335], [2.029, 3.046, 24.88], [5.115, 5.95, 16.947], [1.071, 3.007, 20.573], [6.545, 9.25, 16.163], [6.137, 4.798, 24.452], [10.086, 3.048, 24.811], [0.881, 4.796, 24.446], [4.163, 3.247, 17.396], [10.108, 6.328, 16.546], [2.234, 6.679, 17.372], [4.881, 1.305, 22.874], [4.882, 8.299, 22.872], [7.285, 6.549, 24.867], [2.027, 6.549, 24.873], [1.034, 10.066, 21.075], [7.601, 8.298, 23.048], [10.129, 1.302, 22.854], [5.928, 3.955, 15.369], [6.257, 3.119, 20.975], [10.129, 8.303, 22.856], [6.388, 4.702, 18.932], [3.733, 10.018, 21.203], [6.138, 8.296, 24.451], [7.72, 6.591, 19.341], [7.285, 3.05, 24.869], [0.88, 8.3, 24.444], [3.743, 6.579, 21.232], [3.47, 10.052, 23.355], [4.841, 10.052, 24.827], [6.676, 6.984, 14.64], [2.026, 10.049, 24.876], [2.456, 9.943, 19.559], [9.007, 6.523, 21.181], [5.121, 1.263, 20.778], [6.43, 8.327, 19.156], [10.088, 6.55, 24.81], [4.841, 6.55, 24.832], [2.568, 9.841, 17.318], [5.112, 8.264, 20.755], [6.219, 9.978, 21.07], [2.47, 6.6, 19.527], [8.962, 8.261, 19.313], [10.309, 4.762, 20.697], [8.718, 3.05, 23.336], [10.395, 1.282, 20.756], [2.353, 1.301, 23.061], [10.129, 4.797, 22.858], [1.214, 4.832, 18.818], [2.356, 8.302, 23.063], [4.879, 4.803, 22.873], [8.982, 10.181, 21.078], [10.085, 10.054, 24.809], [7.6, 1.298, 23.058], [0.944, 0.809, 18.965], [7.618, 9.894, 19.535], [1.515, 8.153, 15.15], [5.159, 0.925, 16.444], [10.117, 3.496, 16.938], [5.591, 4.217, 16.997], [0.08, 1.807, 17.534], [3.642, 1.251, 19.297], [2.618, 8.208, 16.398], [6.942, 0.963, 16.546], [6.645, 1.243, 19.41], [3.167, 1.114, 16.226], [1.266, 10.441, 12.346], [2.752, 0.073, 14.561], [7.505, 6.777, 17.285], [5.19, 9.985, 10.058], [1.894, 2.384, 17.324], [3.728, 8.26, 19.262], [1.643, 4.797, 15.514], [10.345, 0.736, 16.28], [9.304, 1.85, 18.987], [0.712, 5.113, 16.89], [7.639, 1.192, 15.048], [6.263, 7.518, 16.169], [1.234, 8.29, 19.264], [4.24, 8.001, 15.759], [8.913, 4.822, 19.257], [1.011, 6.425, 20.92], [8.066, 0.042, 17.621], [7.083, 2.752, 17.375], [3.687, 4.884, 19.356]]}, "structure_after_r2SCAN": {"cell_angstrom": [10.5, 10.5, 30.0], "elements": "O O O O O Si Si O O O O O O O Si O O Si O O O Si Si Si Si O O Si O O O Si O Si O O O O O O O Si O O O Si O Si O O Si Si O O Si O Si O O Si Si O O O Si O Si O O Si O Si Hf Hf Hf Hf Hf O O O O Hf O O Hf O Hf Hf Hf O O O O Hf O Hf O O O O O O O O O O O O O O O Hf Hf O Hf O Hf O O O Hf O Hf O O O O Hf O Hf O Hf Hf Hf O O O O O O O O O Hf O O O Mo Mo O Mo Mo O In O O O In O O O O O Mo O Mo O O O O O O O", "tags": "11101111001111100001111010001011000001101101100001000001001011000110000121212121212221212211122211122221221121121221221211112211111121221221221111111111111111111111111111111", "positions_angstrom": [[3.131, 8.529, 12.621], [2.231, 7.637, 10.263], [2.262, 4.573, 9.834], [6.349, 4.383, 5.602], [6.697, 9.018, 9.004], [3.166, 7.304, 11.554], [1.994, 4.48, 11.43], [4.73, 7.286, 11.052], [3.03, 7.819, 5.954], [0.044, 4.913, 8.332], [0.102, 0.203, 9.868], [8.182, 3.559, 11.91], [9.17, 9.72, 11.901], [6.249, 5.206, 11.438], [2.696, 10.1, 12.88], [4.617, 9.996, 6.122], [5.6, 1.878, 5.608], [1.66, 4.864, 8.388], [2.139, 3.711, 7.356], [2.601, 5.859, 12.082], [7.349, 7.687, 11.355], [6.671, 3.651, 11.333], [2.458, 8.916, 9.288], [7.954, 4.515, 5.866], [6.233, 6.669, 10.77], [3.749, 8.804, 8.303], [10.024, 2.492, 7.288], [2.183, 3.877, 5.735], [6.59, 3.104, 9.769], [4.959, 3.397, 7.681], [3.101, 10.074, 10.204], [9.653, 3.188, 11.312], [3.728, 3.622, 5.305], [8.817, 10.15, 6.002], [9.662, 0.844, 5.27], [1.021, 2.878, 5.14], [1.15, 9.013, 8.301], [5.531, 2.809, 12.146], [6.441, 6.453, 9.17], [2.187, 6.271, 7.793], [0.394, 4.221, 11.667], [4.103, 2.182, 11.672], [5.723, 0.973, 8.081], [9.142, 8.652, 9.664], [6.879, 10.312, 11.071], [6.803, 7.678, 8.153], [1.872, 5.429, 5.327], [10.202, 9.527, 8.784], [5.679, 7.827, 6.984], [3.811, 0.748, 12.362], [5.149, 3.364, 6.054], [10.038, 2.383, 5.66], [9.385, 9.998, 7.503], [8.171, 4.303, 7.481], [5.798, 0.552, 6.498], [4.33, 1.949, 10.02], [9.48, 3.697, 8.23], [8.848, 3.365, 5.12], [10.067, 1.759, 11.896], [4.233, 8.568, 6.789], [8.016, 9.125, 10.846], [9.377, 3.119, 9.716], [7.244, 10.468, 6.119], [8.555, 5.945, 5.349], [9.135, 7.288, 6.069], [2.879, 3.21, 11.935], [5.419, 2.423, 8.886], [8.223, 7.359, 7.428], [0.26, 7.228, 6.246], [1.817, 6.752, 6.282], [8.934, 8.699, 5.267], [10.372, 0.22, 11.495], [0.744, -0.528, 24.329], [5.007, 2.987, 20.65], [3.339, 1.222, 23.244], [10.253, 6.454, 20.641], [8.587, 4.722, 23.22], [3.619, 1.24, 21.062], [2.222, 2.97, 22.948], [6.145, 4.685, 20.779], [7.467, 2.973, 22.936], [2.559, 1.34, 19.259], [4.71, 1.226, 24.717], [7.152, 8.216, 24.754], [6.004, -0.53, 24.34], [8.859, 1.201, 21.087], [3.34, 4.724, 23.241], [7.476, 1.274, 19.342], [8.585, 8.222, 23.22], [1.896, 1.219, 24.765], [5.373, 3.931, 16.605], [0.92, 1.2, 20.48], [6.796, 7.412, 15.953], [6.004, 2.972, 24.337], [9.954, 1.221, 24.696], [0.748, 2.969, 24.33], [4.082, 1.353, 17.312], [10.19, 4.48, 16.207], [2.181, 4.903, 17.259], [4.749, -0.522, 22.758], [4.749, 6.472, 22.757], [7.153, 4.722, 24.751], [1.895, 4.722, 24.757], [0.901, 8.258, 20.977], [7.468, 6.471, 22.933], [9.996, -0.525, 22.739], [5.617, 1.726, 15.066], [6.115, 1.266, 20.876], [9.997, 6.476, 22.741], [6.269, 2.893, 18.881], [3.601, 8.184, 21.079], [6.006, 6.469, 24.335], [7.592, 4.727, 19.305], [7.152, 1.223, 24.753], [0.748, 6.473, 24.328], [3.596, 4.775, 21.104], [3.337, 8.225, 23.24], [4.708, 8.225, 24.712], [6.869, 5.072, 14.559], [1.894, 8.222, 24.761], [2.314, 8.151, 19.448], [8.854, 4.676, 21.069], [4.991, -0.563, 20.661], [6.297, 6.482, 19.013], [9.955, 4.723, 24.695], [4.708, 4.723, 24.717], [2.558, 8.127, 17.222], [4.965, 6.439, 20.619], [6.084, 8.14, 20.955], [2.321, 4.785, 19.425], [8.823, 6.427, 19.252], [10.165, 2.948, 20.586], [8.585, 1.223, 23.221], [10.241, -0.53, 20.635], [2.221, -0.526, 22.946], [9.996, 2.97, 22.743], [1.059, 3.088, 18.721], [2.223, 6.476, 22.947], [4.747, 2.976, 22.758], [8.842, 8.375, 20.963], [9.952, 8.228, 24.694], [7.468, -0.529, 22.942], [0.746, -1.069, 18.841], [7.487, 8.051, 19.44], [1.986, 6.531, 14.996], [5.119, -1.11, 16.441], [9.993, 1.682, 16.754], [5.592, 2.144, 16.695], [-0.072, 0.004, 17.422], [3.481, -0.544, 19.212], [2.782, 6.447, 16.455], [6.899, -1.134, 16.349], [6.496, -0.596, 19.279], [3.192, -0.416, 16.326], [1.228, 10.326, 12.27], [2.617, -0.212, 14.471], [7.633, 4.988, 17.213], [5.16, 10.001, 10.044], [1.7, 0.676, 17.419], [3.593, 6.45, 19.096], [1.778, 2.883, 15.532], [10.349, -1.051, 16.132], [9.178, 0.109, 18.881], [0.667, 3.23, 16.748], [7.56, -0.616, 14.902], [6.43, 5.641, 16.06], [1.106, 6.486, 19.152], [4.493, 6.246, 16.047], [8.796, 2.994, 19.136], [0.86, 4.622, 20.825], [8.102, -1.73, 17.586], [6.969, 0.892, 17.22], [3.557, 3.08, 19.233]]}, "run_times": ["melt and quench of 2 cells with the learned potential PET-MAD, 64 runs (173 atoms): 3,303 to 6,552 s each on 4 vCPUs (AMD EPYC).", "r²SCAN relaxation, 128 runs (173 atoms): 122 to 1,024 s each on 16 vCPUs (AMD EPYC, Intel Xeon).", "HSE06 single point, 3 runs (173 atoms): 577 to 1,211 s each on 16 vCPUs (AMD EPYC, Intel Xeon)."]}